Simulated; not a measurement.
{"formula": "C10H2N4O8Pb3", "space_group": "C2/c", "property": "Bader charges", "method": {"name": "r²SCAN+rVV10, with Bader's analysis of the density", "program": "our DFT code", "known_error": "In our tests on over 100 crystals, our DFT code's and VASP's mean charges of an element differed by 0.01 e in the median, and by about 0.3 e at most, in perchlorates, where our DFT code's match a calculation with all the electrons."}, "notes": ["Sites are numbered by element in the order of the structure's list, and are given only where an element's atoms differ by 0.05 e or more.", "A Bader charge is not an oxidation state: in a salt it's usually smaller, and in an alloy it also counts how the atoms share the space.", "Our own script averages the atoms' charges, and gives any maximum of the density on a bond between two like atoms of a non-metal or metalloid to those atoms.", "The values leave out spin–orbit coupling.", "The remaining notes are on the crystal's structure and ground state.", "The gap in r²SCAN+rVV10 is typically 20 to 30% too narrow, by our tests."], "structure": {"cell": {"a": 22.564, "b": 4.704, "c": 14.423, "beta": 114.59}, "sites": [["Pb", "4e", 0, 0.0485, 0.25], ["Pb", "8f", 0.1975, 0.1206, 0.5986], ["C", "8f", 0.0805, 0.4923, 0.1512], ["C", "8f", 0.1094, 0.4582, 0.8138], ["C", "8f", 0.1114, 0.4522, 0.4135], ["C", "8f", 0.1455, 0.2713, 0.7823], ["C", "8f", 0.1953, 0.0523, 0.8346], ["O", "8f", 0.071, 0.2605, 0.4118], ["O", "8f", 0.1537, 0.448, 0.9952], ["O", "8f", 0.203, 0.0517, 0.4179], ["O", "8f", 0.2293, 0.0282, 0.2867], ["N", "8f", 0.0687, 0.3958, 0.2291], ["N", "8f", 0.1266, 0.3083, 0.6796], ["H", "8f", 0.0558, 0.4158, 0.0738]], "relaxed_in": "r²SCAN+rVV10", "starting_structure": "a measured one from the Crystallography Open Database"}, "values": {"mean_charges_e": {"Pb": 1.45, "C": 1.07, "O": -1.26, "N": -1.32, "H": 0.12}, "charges_of_unlike_sites_e": {"Pb1": 1.35, "Pb2": 1.5, "C1": 1.09, "C2": 0.42, "C3": 1.73, "C4": 0.42, "C5": 1.72}, "mean_basin_volumes_Å3": {"Pb": 24.0, "C": 7.0, "O": 15.4, "N": 13.9, "H": 6.9}}, "ground_state": {"method": "r²SCAN+rVV10", "program": "our DFT code", "energy_above_hull_meV_per_atom": 138, "magnetic_order": "none"}, "notes_on_the_results": {"notes": ["The basins leave out 4% of the cell, where the density is under 0.001 electrons per bohr³."]}, "run_times": {"this_property": ["Our DFT code, r²SCAN+rVV10 single point with Bader charges (54 atoms, 60 k-points): 39 s on 16 vCPUs (AMD EPYC)."]}}